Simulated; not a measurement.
{"formula": "Nb7Co6", "space_group": "R-3m", "property": "core-level shift in X-ray photoemission", "of": {"line": "Nb 3d", "reference": "niobium, in space group 229"}, "method": {"name": "r²SCAN without spin–orbit coupling, with a core electron lifted to the Fermi level on one atom in a supercell of 39 atoms, and the valence electrons relaxed (ΔSCF). Our own script subtracts the reference crystal's result", "program": "VASP 6.6.1", "known_error": "Our only tests on magnets were ten lines of Fe, Co, Ni, NiO, Co₃Sn₂S₂, CuBi₂O₄ and VN (to which r²SCAN gives moments), of which divalent Cu's lay 1.5 eV below the measured one, and the others from 0.7 below to 0.4 above, while in ionic oxides without moments most lines were about 1 eV too high."}, "notes": ["The sites of Nb are numbered as the structure lists them, and a value without a site is the mean over its atoms.", "A positive shift is a higher binding energy than the reference's. The initial-state part is from the level's depth in the ground state, and the screening part is positive where the hole is screened less well than in the reference. Satellites, vibrations and surfaces are left out.", "The level's depth is from the crystal's own cell, and the screening part from two runs of the supercell with the same settings, with the hole and without. There the hole's atom is a species of its own, and the others may have softer PAW files.", "The reference was calculated at its measured structure.", "The remaining notes are on the crystal's structure and ground state.", "r²SCAN puts the magnetic metals Cr, Fe and Co too low in energy beside many of their compounds, so one that has been made can seem unstable, most of all where that element is among its competing phases.", "r²SCAN can give a metal moments that are too large, or that the real one lacks, and can choose the wrong order."], "caution": "The crystal's structure or ground state is in some doubt; see the notes after the results.", "values": {"binding_energy_from_the_fermi_level_eV": 202.78, "binding_energy_shift_eV": 0.48, "initial_state_part_eV": 0.48, "screening_part_eV": 0.0, "binding_energy_from_the_fermi_level_by_site_eV": {"Nb1": 202.61, "Nb2": 202.88, "Nb3": 202.8, "Nb4": 202.72}, "binding_energy_shift_by_site_eV": {"Nb1": 0.31, "Nb2": 0.58, "Nb3": 0.5, "Nb4": 0.42}, "initial_state_part_by_site_eV": {"Nb1": 0.21, "Nb2": 0.61, "Nb3": 0.57, "Nb4": 0.39}, "screening_part_by_site_eV": {"Nb1": 0.1, "Nb2": -0.02, "Nb3": -0.07, "Nb4": 0.03}, "counted_from": "the Fermi level", "reference_counted_from": "the Fermi level"}, "structure": {"cell": {"a": 4.969, "c": 26.214}, "sites": [["Nb", "3a", 0, 0, 0], ["Nb", "6c", 0, 0, 0.1654], ["Nb", "6c", 0, 0, 0.3464], ["Nb", "6c", 0, 0, 0.4505], ["Co", "18h", 0.1626, 0.8374, 0.7452]], "relaxed_in": "r²SCAN", "starting_structure": "a calculated one from the Materials Project"}, "ground_state": {"method": "r²SCAN", "program": "our DFT code", "energy_above_hull_meV_per_atom": 41, "magnetic_order": "antiferromagnetic"}, "notes_on_the_results": {"notes": ["The spins were started in the crystal's antiferromagnetic order. The reference, niobium, is calculated with no moments allowed, so any shift includes what the moments themselves do.", "The remaining notes are on the crystal's structure and ground state.", "In its magnetic order, a distortion strains the crystal by up to 1.7% and shifts atoms by up to 0.01 Å, which is averaged out in the structure that is given."]}, "run_times": {"this_property": ["VASP, r²SCAN ground state with its core levels, 2 runs: 19 s (1 atom, 23×23×23 k-mesh) and 36 min (13 atoms, 500 k-points, spin-polarised) on 16 vCPUs (AMD EPYC).", "VASP, r²SCAN ΔSCF core-level binding energy from a ground state and a core-hole run, 5 runs: from 7.2 min (27 atoms, 4×4×4 k-mesh) to 40 min (39 atoms, 45 k-points, spin-polarised) on 16 vCPUs, summing to 2.4 h.", "Together these used 47 vCPU-hours.", "Its runs, timed or not, include those on its reference."]}}